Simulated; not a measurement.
{"material": "amorphous Hf₇₉Ta₁₂Si₉ oxide", "family": "amorphous high-κ oxides", "design": {"base": "Hf", "second": "Ta", "second_percent": 12, "third": "Si", "third_percent": 9, "fourth": null, "fourth_percent": 0, "nitrogen": 0}, "nominal_atomic_percent": {"Hf": 25.82, "O": 67.32, "Si": 2.94, "Ta": 3.92}, "method": "The learned potential PET-MAD-S 1.6 cooled 6 melts of about 101 atoms (starting temperature 4200 to 4400 K) at 91 to 96 K/ps, with its pressure corrected to DFT's, to 45% of their starting temperature, and then to 300 K in a few ps. r²SCAN+rVV10 then relaxed each glass's atoms and volume at 0 K. Springs kept the hot anions from pairing. So fast a quench leaves more disorder than a real glass has, and the composition may really crystallise or unmix. VASP then calculated the cells in r²SCAN+rVV10 at one k-point, without spin. A cell counts as relaxed if no force is over 0.15 eV/Å. A learned potential proposes how the ions follow a strain or a field, and directions in which it slides are pinned. That can leave one cell's modulus a fifth too high. The moduli are Voigt's averages, an upper bound. Neighbours are counted within 1.32 times the cation's usual distance to its three nearest anions, and their means are over the cations. The mean bond length averages each kind of bond's median. The formation energy is from the elements' crystals and molecules, whose runs had their own cutoff and k-meshes, with no correction. The electrons' responses are plain r²SCAN's. The spectrum is of independent electrons on a finer mesh, with the empty bands raised by HSE06's shift. Tauc's line is fitted where α is 30,000 to 200,000 per cm, and no gap is given where it ends well below the cells' lowest transitions. The index is at 633 nm, from ε∞ in a finite field, with that spectrum's dispersion.", "check_against_measurements": {"summary": "Against measurements on dense films and bulk glasses of oxides and oxynitrides, this method's mean error, and its root-mean-square error in a change, were: density 1% low and 5% (45 cases); Young's modulus 18% low and 21% (29 cases); index 1% high and 3% (34 cases); dielectric constant κ 3% low and 37% (76 cases); Tauc gap 13% low and 23% (31 cases, and 1 with no value). Over amorphous materials of all sorts, they were 1% high and 2% for 50 bond lengths, and 1% high and 13% for 53 coordination numbers. No formation energy or thermal conductivity was compared.", "properties": {"density": {"bar": "met", "least_change_taken_as_resolved": "12%"}, "Young's modulus": {"bar": "missed, with an error in a change of 21% (23% among films), against a bar of 11% and 64% for predicting no change", "least_change_taken_as_resolved": "26%"}, "refractive index": {"bar": "missed, with an error in a change of 4.1% among films, against a bar of 3.5% and 19% for predicting no change", "least_change_taken_as_resolved": "7%"}, "dielectric constant κ": {"bar": "missed, with an error in a change of 37% (45% among films), against a bar of 15% and 90% for predicting no change", "least_change_taken_as_resolved": "57%"}, "Tauc gap": {"bar": "missed, with an error in a change of 23%, against a bar of 9% and 39% for predicting no change", "least_change_taken_as_resolved": "26%"}, "mean bond length": {"bar": "missed, with an error in a change of 2.7% among films, against a bar of 2% and 22% for predicting no change", "least_change_taken_as_resolved": "4%"}, "mean coordination number": {"bar": "missed, with an error in a change of 13% (15% among films), against a bar of 10% and 69% for predicting no change", "least_change_taken_as_resolved": "17%"}}}, "density_g_per_cm3": {"mean": 8.824, "standard_error": 0.072, "cells": 6}, "youngs_modulus_gpa": {"mean": 146.476, "standard_error": 5.35, "cells": 6}, "refractive_index": {"mean": 2.061, "standard_error": 0.009, "cells": 4}, "static_dielectric_constant": {"mean": 17.349, "standard_error": 0.861, "cells": 4}, "tauc_gap_ev": {"mean": 5.183, "standard_error": 0.039, "cells": 4}, "mean_coordination": {"mean": 6.263, "standard_error": 0.064, "cells": 6}, "mean_bond_length_angstrom": {"mean": 2.069, "standard_error": 0.003, "cells": 6}, "formation_energy_ev_per_atom": {"mean": -3.563, "standard_error": 0.006, "cells": 6}, "reuss_lower_bound_on_youngs_modulus_gpa": 134.933, "neighbours": {"Hf": {"O": {"number": 6.545, "median_distance_angstrom": 2.111}}, "O": {"Hf": {"number": 2.502, "median_distance_angstrom": 2.111}, "Si": {"number": 0.181, "median_distance_angstrom": 1.641}, "Ta": {"number": 0.355, "median_distance_angstrom": 1.991}}, "Si": {"O": {"number": 4.111, "median_distance_angstrom": 1.641}}, "Ta": {"O": {"number": 6.042, "median_distance_angstrom": 1.991}}}, "spectrum": {"note": "Near and below the gap it includes the defect states that so fast a quench leaves.", "photon_energy_ev": [4.2, 4.7, 5.2, 5.7, 6.2, 6.7, 7.2, 7.7, 8.2], "epsilon_2": [0.0, 0.0, 0.041, 0.345, 1.165, 2.258, 3.488, 4.471, 4.942]}, "notes_on_the_results": {"remarks": ["HSE06's highest filled and lowest empty levels at Γ, which may be a defect's, lie 5.06, 4.79, 5.38, 5.15 eV apart in the cells. It puts the six levels on each side of the gap 1.11 eV further apart, on average, than r²SCAN does.", "Tauc's line is fitted to the cells' mean r²SCAN spectrum of independent electrons, raised by that much, where α is 30,000 to 200,000 cm⁻¹. α first reaches 10,000 cm⁻¹ at 5.40 eV and 100,000 cm⁻¹ at 6.05 eV.", "The cells' own indices are 2.078, 2.070, 2.060, 2.037, and those cells' mean density is 8.744 g/cm³."]}, "run_times": ["melt and quench on the learned potential PET-MAD-S 1.6 (with VASP's single points, to correct its pressure), 6 runs (101 atoms): 5,236 to 7,886 s each on 4 vCPUs (AMD EPYC).", "r²SCAN+rVV10 relaxation in VASP, 6 runs (101 atoms): 367 to 2,487 s each on 16 vCPUs (AMD EPYC).", "r²SCAN response to a field in VASP, 4 runs (101 atoms): 1,409 to 1,572 s each on 16 vCPUs (AMD EPYC).", "r²SCAN+rVV10 force constants in VASP, 4 runs (101 atoms): 543 to 903 s each on 16 vCPUs (AMD EPYC).", "r²SCAN+rVV10 elastic constants in VASP, 6 runs (101 atoms): 946 to 1,962 s each on 16 vCPUs (AMD EPYC, Intel Xeon).", "HSE06 levels in VASP, 4 runs (101 atoms): 276 to 334 s each on 16 vCPUs (AMD EPYC).", "r²SCAN optical spectrum in VASP, 4 runs (101 atoms): 590 to 1,024 s each on 16 vCPUs (AMD EPYC)."]}